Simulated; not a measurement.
{"formula": "Rb2AgAs3Se6", "space_group": "P2_1/c", "property": "self-trapping of a carrier as a small polaron", "of": {"carrier": "electron"}, "method": {"name": "r²SCAN+rVV10 supercell at one k-point, searched from several distortions in PBEsol, with the carrier's self-interaction avoided by taking its energy from an orbital of the distorted, neutral cell and its forces from a run with a twentieth of it, and corrected for the cell's size", "program": "VASP 6.6.1, with our DFT code for the permittivities, and pydefect 0.10.1 for the correction", "known_error": "In 34 cases in oxides and halides, of which only three were free holes, it agreed with measurement on whether a carrier traps itself."}, "notes": ["A starting distortion around a single atom was calculated for As, and for no other element.", "Only a few of the crystal's bonds and sites were distorted, so a trap elsewhere isn't ruled out.", "The remaining notes are on the crystal's structure and ground state.", "r²SCAN+rVV10 puts Cu's and Ag's filled d levels too high, so such a compound's gap is typically 0.6 to 1.1 eV too narrow, and can close."], "caution": "Some of these results are doubtful; see the notes after them.", "values": {"trapping_energy_eV": 0.0}, "structure": {"cell": {"a": 12.712, "b": 7.702, "c": 18.233, "beta": 128.44}, "sites": [["Rb", "4e", 0.0799, 0.1105, 0.2328], ["Rb", "4e", 0.2763, 0.6299, 0.6104], ["Ag", "4e", 0.0285, 0.0057, 0.425], ["As", "4e", 0.2811, 0.0905, 0.6541], ["As", "4e", 0.3399, 0.5442, 0.3684], ["As", "4e", 0.3898, 0.1613, 0.5065], ["Se", "4e", 0.0858, 0.2358, 0.0505], ["Se", "4e", 0.1578, 0.6783, 0.231], ["Se", "4e", 0.2241, 0.1051, 0.9182], ["Se", "4e", 0.2531, 0.5832, 0.9567], ["Se", "4e", 0.3855, 0.2113, 0.8086], ["Se", "4e", 0.4567, 0.2354, 0.6606]], "relaxed_in": "r²SCAN+rVV10", "starting_structure": "a measured one from the Crystallography Open Database"}, "ground_state": {"method": "r²SCAN+rVV10", "program": "our DFT code", "energy_above_hull_meV_per_atom": 0, "magnetic_order": "none"}, "notes_on_the_results": {"notes": ["The supercell has 96 atoms, and its images lie 14.9 Å apart. In that cell, at one mean-value k-point, away from Γ, VASP relaxed four starting distortions with PBEsol, in which none bound the electron, and then the likeliest of them with r²SCAN+rVV10. In r²SCAN+rVV10, at that k-point, the undistorted cell's lowest empty orbital is 49% on Se and 43% on As, counting only what lies within spheres about the atoms, which would miss much of it if it is s-like.", "No self-trapped electron was found. Held on and around one As (one with 3 Se neighbours), it costs 0.00 eV more than a free electron at the conduction-band bottom, and is on the verge of spreading out. So the trapping energy is given as 0, though that cost is within this method's error. A large polaron, wider than the cell, isn't ruled out."]}, "run_times": {"this_property": ["Our DFT code, r²SCAN single point, 2 runs (48 atoms): 16 s (12 k-points) and 36 s (32 k-points) on 16 vCPUs (Intel Xeon).", "Our DFT code, r²SCAN single point with band energies, 3 runs (48 atoms, 12 k-points): from 52 s (bands at 20 k-points) to 1.9 min (bands at 43 k-points) on 16 vCPUs, summing to 3.8 min.", "Our DFT code, r²SCAN DFPT Γ-point phonons, permittivity and Born charges with their ground state (48 atoms, 12 k-points, further k-points of its own for the field's response): 9.8 min on 16 vCPUs (Intel Xeon).", "pydefect, finite-size charge corrections: 4 s on 4 vCPUs (AMD EPYC)."]}}